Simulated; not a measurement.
{"formula": "Na", "space_group": "Im-3m", "property": "relaxed structure and ground state", "method": {"name": "MS2", "program": "VASP 6.6.1", "in_general": "The crystal is relaxed with density functional theory in VASP, a plane-wave PAW code, using MS2, a meta-GGA functional, with spin. DFT starts from a learned potential's guess (PET-MAD or PET-OMat) where that lies near the starting structure, and from the starting structure too where the guess goes far. A few collinear magnetic orders are tried wherever a moment survives, and the relaxation keeps the starting symmetry unless such an order lowers it. All this is at 0 K, for perfectly ordered crystals, without zero-point energy, spin–orbit coupling, a Hubbard U or long-range dispersion forces. VASP gives the energies, forces and stresses, and our own optimiser moves the atoms and the cell, with the stress corrected for the finite cutoff. In our tests, runs on one structure settled in states up to 0.17 eV per atom apart, and volumes were up to 8% too small."}, "values": {"volume_Å3_per_atom": 36.91, "density_g_per_cm3": 1.03, "formation_energy_eV_per_atom": 0.0, "band_gap_eV": 0.0, "magnetic_order": "none"}, "structure": {"cell": {"a": 4.195}, "sites": [["Na", "2a", 0, 0, 0]], "relaxed_in": "MS2", "starting_structure": "a measured one from the Crystallography Open Database", "before_relaxation": {"space_group": "Im-3m", "cell": {"a": 4.235}, "sites": [["Na", "2a", 0, 0, 0]]}}, "measured": ["Measured at 78 K: a = 4.235 Å (Barrett, Acta Crystallographica, 1956; COD 9011002). The relaxed volume is 2.8% smaller."], "notes_on_the_results": {"notes": ["Relaxed Na: space group Im-3m, 1 atom in the primitive cell, 36.91 Å³ per atom, 1.03 g/cm³", "Neighbours: Na has 14 Na (8 at 3.63 and 6 at 4.19 Å).", "Formation energy: 0.000 eV per atom, from bcc Na (space group Im-3m).", "Magnetism: no moments survive from a start with parallel spins. The first, coarse run had moments, which died in the relaxation.", "Band gap (MS2): none, so it is a metal. The density of states at the Fermi level, averaged over about 0.1 eV, is 0.46 per eV per atom."]}, "run_times": {"this_calculation": ["VASP, MS2 single point (1 atom, 5×5×5 k-mesh, spin-polarised, light settings): 15 s on 4 vCPUs (AMD EPYC).", "The learned potential PET-OMat, finite-difference Hessian to precondition DFT's relaxation, 3 runs (1 atom): 9 to 11 s each on 4 vCPUs, summing to 30 s.", "VASP, MS2 relaxation, 3 runs (1 atom, 3 steps): from 56 s (15×15×15 k-mesh) to 1.8 min (11×11×11 k-mesh, spin-polarised) on 4 vCPUs (AMD EPYC), summing to 4.4 min.", "VASP, MS2 single point with band energies (1 atom, 11×11×11 k-mesh, bands at 132 k-points): 37 s on 4 vCPUs (AMD EPYC).", "Together these used 23 vCPU-minutes."]}}